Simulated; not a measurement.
{"formula": "Y12Co6Sb", "space_group": "Im-3", "property": "electric field gradients and quadrupole couplings", "method": {"name": "r²SCAN", "program": "dft", "known_error": "In our tests on 74 crystals, none a known magnet or with a U, 83 quadrupole couplings lay typically 10% from the measured ones, but small ones can be far off, and in four salts with nearly degenerate d orbitals Fe's Mössbauer splittings were mostly 1.6 to 3 times too large."}, "notes": ["The gradients are for atoms at rest. Vzz is the tensor's principal value of largest size. A coupling is the size of eQVzz/h, for the isotope's tabulated quadrupole moment Q (Stone, IAEA, INDC(NDS)-0833, 2021).", "Spin–orbit coupling is left out, which can move the gradients at and beside Sb. In our tests it moved some heavy elements' by next to nothing, and Bi's in Bi₂Se₃ by over half.", "The gradients are those of the magnetic state, whose order, uneven filling of the orbitals or slight distortion can give a site a gradient or an asymmetry that the structure's symmetry forbids. Where it makes a site's atoms differ, the largest is given. An NQR line leaves out the hyperfine field of that order, which would split it.", "The remaining notes are on the crystal's structure and ground state.", "r²SCAN puts the magnetic metals Cr, Fe and Co too low in energy beside many of their compounds, so one that has been made can seem unstable, most of all where that element is among its competing phases.", "r²SCAN can give a metal moments that are too large, or that the real one lacks, and can choose the wrong order."], "caution": "Some of these results are doubtful; see the notes after them.", "values": {"sites": {"Y": {"Vzz_1e21_V_per_m2": -5.64, "asymmetry": 0.22}, "Co": {"Vzz_1e21_V_per_m2": 6.14, "asymmetry": 0.94, "Vzz_axis": "along ⟨100⟩ (towards a neighbouring Co)", "isotope": "59Co", "quadrupole_coupling_size_MHz": 62.4, "highest_NQR_line_MHz": 12.1}, "Sb": {"Vzz_1e21_V_per_m2": 0.0}}}, "structure": {"cell": {"a": 9.729}, "sites": [["Y", "24g", 0, 0.1946, 0.3036], ["Co", "12e", 0.1109, 0, 0.5], ["Sb", "2a", 0, 0, 0]], "relaxed_in": "r²SCAN", "starting_structure": "a calculated one from the Alexandria database"}, "ground_state": {"method": "r²SCAN", "program": "dft", "energy_above_hull_meV_per_atom": 16, "magnetic_order": "ferrimagnetic"}, "notes_on_the_results": {"notes": ["By Löwdin's projections, Co's d orbitals hold 7.95 electrons, and dxy + dx²−y² − (dxz + dyz)/2 − dz² is +0.16, with z along the axis of Vzz. These counts move charge from anions to cations, so they compare only between sites with like neighbours, and to about 0.03 electron. A positive imbalance makes Vzz more positive, but uneven p orbitals, which aren't counted, often outweigh it.", "At Y, a coarser mesh of k-points may change the gradient by up to a quarter, or by 0.04 × 10²¹ V/m² where it is small.", "Where the asymmetry is near 1, Vzz's sign and axis say little."]}, "run_times": {"this_property": ["r²SCAN single point with electric field gradients, 2 runs (19 atoms, spin-polarised): 50 s (6×6×6 k-mesh) and 92 s (8×8×8 k-mesh) on 16 vCPUs (Intel Xeon).", "r²SCAN single point (19 atoms, 6×6×6 k-mesh, spin-polarised): 28 s on 16 vCPUs (AMD EPYC).", "Together these used 45 vCPU-minutes."]}}